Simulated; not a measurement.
{"formula": "MnSbS2", "space_group": "R-3m", "property": "band gap", "method": {"name": "HSE06, without phonons or spin–orbit coupling", "program": "dft", "known_error": "In our tests HSE06 left no gap in two magnets that are measured to have one of about 1 eV or more."}, "notes": ["The calculation keeps the crystal's symmetry, so it could miss a gap that needs orbitals or charges to order, or atoms to pair.", "The remaining notes are on the crystal's structure and ground state.", "Without a U, r²SCAN can turn an insulating sulfide or selenide with moments into a metal, as r²SCAN did GaV₄S₈ in our tests, though most such metals had no gap in HSE06 either.", "r²SCAN can give a metal moments that are too large, or that the real one lacks, and can choose the wrong order."], "values": {"band_gap_eV": 0.0}, "structure": {"cell": {"a": 3.503, "c": 24.198}, "sites": [["Mn", "3a", 0, 0, 0], ["Sb", "3b", 0, 0, 0.5], ["S", "6c", 0, 0, 0.3889]], "relaxed_in": "r²SCAN", "starting_structure": "a calculated one from the Alexandria database"}, "ground_state": {"method": "r²SCAN", "program": "dft", "energy_above_hull_meV_per_atom": 144, "band_gap_eV": 0.0, "band_gap_with_spin_orbit_eV": 0.0, "magnetic_order": "ferromagnetic"}, "notes_on_the_results": {"notes": ["Neither spin has a gap at the Fermi level in HSE06."]}, "run_times": {"this_property": ["HSE06 single point with band energies, 2 runs (4 atoms, 256 k-points, bands at 5 k-points, spin-polarised): 36 to 41 s each on 16 vCPUs (AMD EPYC).", "PBEsol+U single point, 2 runs (4 atoms, 32 k-points, spin-polarised): 5 s each on 4 vCPUs (AMD EPYC).", "PBEsol+U search for the lowest filling of the orbitals (4 atoms, 32 k-points, spin-polarised, light settings): 3 s on 4 vCPUs (AMD EPYC).", "Together these used 21 vCPU-minutes."]}}